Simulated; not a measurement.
{"formula": "BaCo2Sn2", "space_group": "C2/c", "property": "orbital make-up of the electronic states", "method": {"name": "r²SCAN, with Löwdin's projections of the states", "program": "our DFT code", "known_error": "In our tests on 61 crystals, our DFT code and VASP agreed within 0.05 eV on a centre and 1 point on a share nine times in ten, but another choice of orbitals often changes a share by 10 to 60% of itself, and typically moves a centre by 0.1 eV, or by 0.3 for an early metal's d and 0.7 for a metal's p."}, "notes": ["Our DFT code projects the states on free atoms' orbitals, made orthogonal by Löwdin's method, and our own script averages over energy, so counts and shares are approximate.", "A shell's centre is the mean energy of the middle 80% of its filled states, over all its element's atoms, and its marks are the means around their 10% and 90% points. Its count includes its share of the bonds, so a formally empty shell has one too.", "Energies are from the Fermi level, and states are counted down to −12 eV, or −17 for Ba 5p, Sn 5s and Sn 5p. A shell may have gaps between its marks, so its centre is a mean and needn't be a level. Weight in a distant band can pull a mark far out, and the centre too.", "Densities of states are of both spins, and are converged to about 5%, except beside narrow peaks and in dips. Those at the Fermi level are averaged over about 0.1 eV, so beside a steep edge they take in its tail.", "The rest of the states lies in shells that aren't named, such as most elements' outer s, or in no orbital, as between the atoms. Most metals' empty p shells aren't projected on, so their neighbours' counts and shares take in part of that weight.", "The empty d shell of Ba is projected on for the shares, and not for the counts.", "The d shell of Ba is wide enough to take in part of the neighbours' states, so its weight at the Fermi level can be too high.", "These states are calculated without spin–orbit coupling, which would split Ba 5p and Sn 5p.", "The remaining notes are on the crystal's structure and ground state.", "r²SCAN puts the magnetic metals Cr, Fe and Co too low in energy beside many of their compounds, so one that has been made can seem unstable, most of all where that element is among its competing phases.", "r²SCAN can give a metal moments that are too large, or that the real one lacks, and can choose the wrong order."], "caution": "The crystal's structure or ground state is in some doubt; see the notes after the results.", "values": {"filled_shells": {"Ba 5p": {"electrons_per_atom": 6.0, "centre_eV": -13.64, "lower_mark_eV": -13.8, "upper_mark_eV": -13.3}, "Co 3d": {"electrons_per_atom": 7.8, "centre_eV": -2.2, "lower_mark_eV": -3.6, "upper_mark_eV": -0.8}, "Sn 5s": {"electrons_per_atom": 1.6, "centre_eV": -7.51, "lower_mark_eV": -8.8, "upper_mark_eV": -3.7}, "Sn 5p": {"electrons_per_atom": 3.3, "centre_eV": -2.47, "lower_mark_eV": -5.1, "upper_mark_eV": -0.6}}, "states_at_the_fermi_level_per_eV_per_atom": 0.45, "mean_states_per_eV_per_atom_in_ranges_from_the_fermi_level": {"−1.5 to 0 eV": 1.02, "−0.3 to 0 eV": 0.45, "0 to 0.3 eV": 0.5, "0 to 1.5 eV": 0.7}, "shares_at_the_fermi_level_percent": {"Co 3d": 42, "Sn 5p": 31, "Ba 5d": 15, "Sn 5s": 3, "the rest": 8}, "states_at_the_fermi_level_per_eV_per_atom_of_its_element": {"Ba 5d": 0.35, "Co 3d": 0.48, "Sn 5s": 0.037, "Sn 5p": 0.36}}, "structure": {"cell": {"a": 11.275, "b": 6.467, "c": 8.604, "beta": 128.91}, "sites": [["Ba", "4e", 0, 0.1293, 0.25], ["Co", "8f", 0.0985, 0.3863, 0.9757], ["Sn", "8f", 0.191, 0.368, 0.7649]], "relaxed_in": "r²SCAN", "starting_structure": "a guess, made by putting other elements into a known structure and scaling its cell"}, "ground_state": {"method": "r²SCAN", "program": "our DFT code", "energy_above_hull_meV_per_atom": 280, "magnetic_order": "antiferromagnetic"}, "notes_on_the_results": {"notes": ["Within 1.5 eV of the Fermi level the density of states, per eV and atom and averaged over about 0.1 eV, is highest (1.85) at −1.40 eV. It stays above half of that from −1.83 to −0.58 eV, which reaches beyond those 1.5 eV. Within 1.5 eV of the Fermi level it is lowest (0.31) at the upper end of that range.", "The remaining notes are on the crystal's structure and ground state.", "The crystal's relaxation began in space group P2_1/c with 20 atoms in the primitive cell, and ended within 0.03 Å of the higher symmetry of space group C2/c.", "Started from a learned potential's guess instead, DFT relaxes the crystal into another form, with space group C2/c and 23.38 Å³ per atom, which is 8 meV per atom lower, and which the energy above the hull doesn't count."]}, "run_times": {"this_property": ["Our DFT code, r²SCAN single point with density of states, 2 runs (20 atoms, 120 k-points, 640-point k-mesh for the density of states, spin-polarised): 7.4 to 17 min each on 16 vCPUs.", "Of these, the runs added for the analysis of the shells (methods run: r²SCAN) used 4.5 vCPU-hours.", "Of these, the runs added for the analysis of the Fermi level (methods run: r²SCAN) used 2.0 vCPU-hours.", "A calculation may also rest on runs that weren't added for it."]}}